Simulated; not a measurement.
{"film": "Ir", "face": "Ir(211)", "precursor": "Ir(C2H4)2Cp", "co_reactants": ["O2", "H2"], "abbreviations": {"CpH": "cyclopentadiene, C5H6", "Cp": "cyclopentadienyl, C5H5"}, "about": "A calculated cycle of thermal atomic layer deposition (ALD), in growth on one face of the film itself, so it says nothing of nucleation on another material. Its values are calculated, and use a measurement only where they say so. The precursor and the process may never have been tried, and volatility wasn't calculated. * marks an adsorbed species, (g) a gas and (s) a solid. Formulas show which atoms are joined, and no multiple bonds.", "caveat": "In rev-vdW-DF2's tests of this slab with Cl, CO and an adatom, a finer k-mesh than the energies' moved an energy of adsorption by up to 0.008 eV (0.4%), a wider cell (where the site was the same) by 0.009 eV (0.5%), and more held layers by 0.02 eV (1.2%), where the percentages are of those energies' mean size.", "series": ["Thermal ALD on Ir(211) with O2 and then H2, in which the metal's precursor changes", "Thermal ALD on Ir(211) from Ir(C2H4)2Cp, in which the co-reactant changes", "Thermal ALD from Ir(C2H4)2Cp and O2 and then H2, in which the film or its face changes"], "conditions": "Ir(C2H4)2Cp at 10 Pa for 2 s, then O2 at 100 Pa for 10 s, then H2 at 100 Pa for 10 s, each followed by 5 s in vacuum.", "method": {"slab": "The slab was cut from the crystal at rev-vdW-DF2's lattice (a = 3.859 Å), and is 8.5 Å thick, with its lowest 50% of atoms held. It has (111) terraces three atoms wide, between (100) steps.", "dft": "Plane-wave PAW DFT in our DFT code. Each adsorbed fragment and each step was calculated alone on a slab about 11 to 14 Å wide. Learned potentials proposed poses and paths, and rev-vdW-DF2 gave the structures and the adsorbates' harmonic vibrations. r²SCAN+rVV10, optB88-vdW and RPBE are single points on those. optB88-vdW is close kin to rev-vdW-DF2, so their agreement shows little. RPBE has no dispersion, and can leave a molecule unbound on those structures, which acts as a false barrier to its landing, so its kinetics means little for bulky precursors.", "network": "The steps were listed by rule: the loss of each ligand, the scissions of small fragments, chosen transfers of H and of ligands, and the ways to volatile products. A step outside that list may be faster. A metal complex or silane that any of our cycles doses is taken only in the pose in which it lands, even where a step makes it on the face. Some have a form that is lower by 0.2 to about 2 eV, so such a step can be far too slow. A larger ligand breaks down only by the one or two routes that a rough search with the learned potential PET-MAD found easiest, and takes H in one order. That choice matters: for one Ru precursor, adding other cycles' carbon fragments cut the growth 7 to 600 times, and the precursor's own deposition thousands of times.", "rates": "Harmonic transition-state theory, on the adsorbates' own modes less a saddle's lowest, with those under 50 cm⁻¹ raised to that, and ideal gases with their full entropy. There's no tunnelling, and equivalent paths count once. Diffusion and a molecule's landing in its adsorbed state are assumed to have no barrier. An atom joins or leaves a solid, with no barrier, as a bare adatom. On a flat face a lone one usually lies well above the solid, so the last ligand may leave more easily at a real step or island. A metal atom can also do so with one of the face's O, as at a kink, and in a further run with one halogen. Either can give etching, which may or may not be real. Where DFT's layers of a compound film's own elements, or of Al or Zn, gather into islands, atoms also pass straight between those and the solids, which can speed etching as well as growth, though a step's values are a lone adatom's. Other atoms first have to leave theirs.", "simulation": "Our own mean-field rate equations, with 15 sites a nm² and nothing fitted to measurements, ran from the clean face for up to 100 cycles. Residues can go on building up for thousands, so even a growth that isn't marked as still changing may later fall, or stop. By-products never return, one with a metal, Si or B but no C or H leaves no faster than its vapour pressure in that functional allows (where it isn't also a reactant, and the calculated solids and 100 Pa of O2 can make it up; RPBE's is often many powers of ten above the others', and can give false etching), and the face keeps its structure. In a cycle, residues stay on top and block the face, and a solid that their chemical potentials favour is only noted. The precursor was also run by itself, on the steps that all its cycles on this face share, and once more with its metal's carbides, nitrides, oxides and phosphides free to grow and one atomic layer of the film within reach. Any carbon of its own can also become graphite, with no barrier, in a third such run, and in no other. In those three its own O, and its N except on a nitride, are crowded as its other fragments are. No other solid has a surface of its own, so the model can miss the growth of an oxide that ends a real window. The cycles ended sooner only where they repeated exactly, or were very slow to integrate. Any others are marked as still changing if their deposit varied by over 5% plus 0.005 atoms a nm² in the last 30, unless they swing. A swing's mean can depend on the time steps. Bare foreign adatoms that are under 1e-20 a site name no solid, unless the face also holds islands of them, or bare carbon chains.", "crowding": "A fragment's binding weakens as in DFT's layers of it, or of one with the same two or more atoms other than H, and steeply beyond the densest, which a small cell can make too sharp for a large ligand. Any other, and NH3, is raised by the layer's spreading pressure times its van der Waals footprint, and if it's volatile by at most its binding. Any attraction in DFT's layers is left out, unless single atoms gather into islands. A gas with a calculated vapour pressure counts as volatile above 1e-4 Pa, a sharp switch that can itself start or stop the growth. Only this cycle's own layers lend their curves, so another cycle on this face may crowd the same fragment differently. A molecule that may lie on top of the layer takes almost no room, so one that evaporates slowly can pile up past a layer. A metal complex's saddle is raised as its reactants are, and any other by the mean of its two sides. There are no hydrogen bonds between unlike species, so NH3 and H2O are hindered too much. In 5678 of our rev-vdW-DF2 calculations of a fragment or a saddle in a layer of another, made after this rule was chosen, the mean rise was 0.52 eV, and 0.80 eV by this rule, whose mean error was 0.50 eV (77% of the rises' mean size). 40% of those layers were of O, CO, Cl or F, and 75% on pure metals. A full layer can jam, since a step's products need their whole size in it, which can give a false lack of growth. Growth can be very sensitive to those sizes: making one residue 7% smaller cut one cycle's a hundredfold, and giving fragments that differ only in H their own sizes, in place of one, moved some onsets by over 200 K, in several functionals alike. The model also assumes that H crowds only H, that bare metal atoms crowd only each other, that a co-reactant's own O, N, halogen, Si, B, Al or Zn species crowd only each other (but for O beside a halide or oxide precursor), and that all the rest crowd each other. In DFT's layers those groups do crowd each other. The assumption stands in for a real layer's defects and for reactions on top of it, so the groups' amounts can add up to more than a real face holds. One further run has a single group. Where a layer was calculated in two cells, and its lone fragment binds more strongly in the wider one than in the narrower, that gain is left out, as is any smaller repulsion."}, "checks_against_measurements": ["This model missed our pass mark against published processes (70% of each outcome right, and temperatures within 50 K, better than guessing their median and 75% in order). So did an earlier version, whose cases guided its changes. It ran at its own doses, on flat faces, and is fitted to no case, but wasn't built blind to any. Growth counted, self-limited or not, at any temperature that the paper tried, unless one foreign solid stayed favoured. The figures are rev-vdW-DF2's. Its new cases are too few for a pass. Of 6 processes that grew the metal, it grew it in 3, but all of those are just old cases with one more dose. In 6 that grew an oxide or a nitride, it grew no metal, but nothing else either. For 7 precursors, its temperatures of decomposition were a mean 219 K from the published ones (42% of the absolute temperature; +162 K with its sign), or 120 K (23%; +40 K) if their carbon can become graphite, against 85 K for guessing their median. Many of the published ones are only upper bounds, and one is disputed. On the old cases, which are no test of the changes, it grew the metal in 19 of the 24 that did (RPBE in 4, and rev-vdW-DF2 in 2 if every adsorbate crowds every other), and wrongly in 3 of the 11 that didn't. It was off by 78 K (16%; +58 K) in 18 lowest reported temperatures of growth, against 47 K for guessing, and by 267 K (50%; +255 K) in 8 of decomposition, or 126 K (24%; +37 K) with graphite, against 86 K. Temperatures outside 50 to 650 °C count as those ends, and without graphite 9 of the 15 precursors didn't decompose below 650 °C. Most of the processes that grew the metal burn the ligands of Ru, Rh or Ir, and none confirms the model's growth from a chloride, or of a silicide or an aluminide.", "Against the tabulated enthalpies of 26 whole reactions of 12 precursors (halides, carbonyls and RuO₄), for each molecule of precursor, the mean absolute error was 1.57 eV (47% of the mean size) in rev-vdW-DF2, 1.59 (47%) in r²SCAN+rVV10, 1.94 (57%) in optB88-vdW and 1.76 (52%) in RPBE. Every one was too far uphill in every method, so the methods' spread doesn't show this error. VASP repeated three of them in all but RPBE, and was a further 0.05 to 0.36 eV uphill (2% to 13% of the error). In rev-vdW-DF2, 93 differences between them of over 0.3 eV (5.1 on average) were 15% off, and 95% had the right sign. So rev-vdW-DF2 missed our pass mark (0.5 eV and 15%). For 3 that burn two precursors' ligands, the mean absolute error was 5.53 eV (8.9% of the mean size) in rev-vdW-DF2, 4.46 (7.1%) in r²SCAN+rVV10, 5.67 (9.1%) in optB88-vdW and 4.88 (7.8%) in RPBE. So rev-vdW-DF2 missed our pass mark (the same).", "Against 15 barriers of small molecules on Ru, Rh, Ir and NiAl, derived from measurements (three are those of functionals that match molecular beams, one of them RPBE), the mean absolute error was 0.41 eV (46% of the mean size) in rev-vdW-DF2, 0.50 (55%) in r²SCAN+rVV10, 0.35 (39%) in optB88-vdW and 0.16 (18%) in RPBE. On average rev-vdW-DF2 put the 7 from the gas 0.56 eV (77%) too low, the 5 splittings on the surface 0.29 eV (31%) too low and the 3 recombinations 0.28 eV (22%) too high. In rev-vdW-DF2, 29 differences between them of over 0.2 eV (0.87 on average) were 58% off, and 86% had the right sign. So rev-vdW-DF2 missed our pass mark (0.2 eV and 25%, with differences under 50% off and 85% right in sign). RPBE met it. Trends between faces are barely tested. No measured case had a halogen, a precursor or a large ligand, or was on Mo or a silicide.", "Against 9 binding energies of H, O and small molecules on Ru, Rh and Ir, derived from measurements, the mean absolute error was 0.33 eV (29% of the mean size) in rev-vdW-DF2, 0.49 (43%) in r²SCAN+rVV10, 0.33 (29%) in optB88-vdW and 0.29 (25%) in RPBE. In rev-vdW-DF2, all of them were too strong. RPBE's error is mostly that of NH₃ and two alkanes, which it binds too weakly or not at all. In rev-vdW-DF2, 7 differences between them of over 0.2 eV (0.61 on average) were 25% off, and 100% had the right sign. So rev-vdW-DF2 missed our pass mark (0.2 eV and 25%, with differences under 50% off and 85% right in sign). Trends between faces are barely tested. No measured case had a halogen, a precursor or a large ligand, or was on Mo or a compound."], "this_network": {"fragments": 82, "steps": {"with a saddle": 134, "with no saddle on their lowest proposed path": 4, "with an estimated top": 3}, "layers": 13}, "how_steps_are_given": "Each functional's list is the reaction energy and the barrier (electronic, in eV), and log10 of the rate constant per second at 200, 300 and 400 °C. All are for the bare face, and count from reactants that lie apart, so crowding changes them. A rate is the constant times each reactant's coverage, and a landing's is for one site at its dose's pressure. The bonds and the prefactor are rev-vdW-DF2's, and the prefactor goes with the electronic barrier at 300 °C. The lists of fastest steps rank only scissions, chosen transfers and desorption, and not additions or most other reverse steps, which may be faster.", "cycle": {"simulation": "rev-vdW-DF2's at 275 °C", "outcome": "self-limited growth", "its last cycle's balance for each Ir atom, to two figures, without traces but with side reactions, which an endless supply of gas can make huge": "Ir(C2H4)2Cp(g) + 0.99 H2(g) + 2.6 O2(g) → Ir(s) + 0.77 CpH(g) + 1.7 C2H4(g) + 1.7 CO2(g) + 1.8 H2O(g)", "doubt": "For its gases to leave at 275 °C, the model's crowding has to weaken their binding: CpH's by at least 1.2 eV. On a real face they may stay, or react in another way.", "route": "One closed route along that cycle's net flows, for one unit of Ir. Others run beside it, so its net reaction needn't be the balance. On balance this route takes up no O2.", "net": {"reaction": "Ir(C2H4)2Cp(g) + 1/2 H2(g) → Ir(s) + CpH(g) + 2 C2H4(g)", "agreement": "The functionals agree on the sign at 300 °C, where they differ by up to 0.39 eV, or 24% of its mean size.", "by_other_methods": {"about": "Enthalpy at 298 K, partly from measurement. The gases and the solid's free atoms are in each method, in Gaussians, with rev-vdW-DF2's vibrations. The atoms condense by their elements' measured enthalpies of sublimation (CRC Handbook, 2000), and a compound forms from its elements in rev-vdW-DF2. It has no spin–orbit coupling, whose lowering of a heavy atom would put deposition further downhill. No rate or simulation uses it. Against the tabulated enthalpies of 12 reductions of gaseous halides and oxides by H₂, the mean absolute error was 0.46 eV (20% of the mean size) in ωB97M-V, 0.55 (23%) in ωB97M(2) and 0.35 (15%) in CCSD(T). So ωB97M-V missed our pass mark (0.5 eV and 15%). On the 26 reactions by which the slabs' methods were checked, the mean absolute error was 0.72 eV (21% of the mean size) in ωB97M-V, 0.85 (25%) in ωB97M(2) and 0.32 (9.4%) in CCSD(T). On the 3 that burn ligands, the mean absolute error was 1.68 eV (2.7% of the mean size) in ωB97M-V, 1.68 (2.7%) in ωB97M(2) and 0.32 (2.1%) in CCSD(T) (on the 1 that gave a value). No scored case had Rh or Ir.", "enthalpy_at_25_°C_eV": {"CCSD(T)": 0.28, "ωB97M-V": 0.06, "ωB97M(2)": 0.89}}}, "doses": [{"dose": "Ir(C2H4)2Cp", "sum": "Ir(C2H4)2Cp(g) + H* → Ir(s) + CpH(g) + 2 C2H4(g)", "steps": [{"step": "Ir(C2H4)2Cp(g) → Ir(C2H4)2(Cp)*", "rev-vdW-DF2": [-4.92, 0.0, 3.7, 3.6, 3.6], "r²SCAN+rVV10": [-5.62, 0.0, 3.7, 3.6, 3.6], "optB88-vdW": [-4.73, 0.0, 3.7, 3.6, 3.6], "RPBE": [-2.34, 0.0, 3.7, 3.6, 3.6]}, {"step": "Ir(C2H4)2(Cp)* → Ir(C2H4)2* + (Cp)*", "rev-vdW-DF2": [-0.82, 0.01, 12.4, 12.4, 12.4], "r²SCAN+rVV10": [-0.85, 0.01, 12.5, 12.5, 12.5], "optB88-vdW": [-0.8, 0.03, 12.2, 12.2, 12.3], "RPBE": [-1.01, 0.02, 12.4, 12.4, 12.4], "bonds_at_the_saddle": "Ir–C 2.44 Å", "log10_prefactor": 12.5}, {"step": "Ir(C2H4)2* → Ir(C2H4)* + C2H4*", "rev-vdW-DF2": [-0.76, 0.13, 11.2, 11.5, 11.7], "r²SCAN+rVV10": [-0.77, 0.11, 11.4, 11.7, 11.8], "optB88-vdW": [-0.78, 0.15, 11.0, 11.3, 11.5], "RPBE": [-0.96, 0.13, 11.2, 11.5, 11.7], "bonds_at_the_saddle": "Ir–C 2.31 Å", "log10_prefactor": 12.6}, {"step": "(Cp)* + H* → CpH*", "rev-vdW-DF2": [0.3, 1.01, 2.0, 3.9, 5.3], "r²SCAN+rVV10": [0.38, 1.07, 1.4, 3.4, 4.8], "optB88-vdW": [0.21, 1.03, 1.8, 3.7, 5.1], "RPBE": [0.13, 1.02, 1.8, 3.8, 5.1], "bonds_at_the_saddle": "C–H 1.46 Å", "log10_prefactor": 12.8}, {"step": "CpH* → CpH(g)", "rev-vdW-DF2": [3.32, 3.32, -16.3, -10.3, -6.2], "r²SCAN+rVV10": [3.75, 3.75, -21.0, -14.2, -9.4], "optB88-vdW": [3.2, 3.2, -15.1, -9.3, -5.3], "RPBE": [2.1, 2.1, -3.4, 0.4, 3.0], "log10_prefactor": 18.9}, {"step": "Ir(C2H4)* → Ir* + C2H4*", "rev-vdW-DF2": [0.06, 0.67, 5.2, 6.5, 7.3], "r²SCAN+rVV10": [0.06, 0.67, 5.3, 6.5, 7.3], "optB88-vdW": [0.07, 0.67, 5.2, 6.5, 7.3], "RPBE": [0.22, 0.84, 3.5, 5.0, 6.1], "bonds_at_the_saddle": "Ir–C 3.08 Å", "log10_prefactor": 12.4}, {"step": "C2H4* → C2H4(g)", "times": "2", "rev-vdW-DF2": [2.01, 2.01, -4.3, -0.7, 1.8], "r²SCAN+rVV10": [2.26, 2.26, -7.0, -2.9, -0.1], "optB88-vdW": [1.94, 1.94, -3.6, -0.1, 2.3], "RPBE": [1.32, 1.32, 3.0, 5.3, 7.0], "log10_prefactor": 17.0}, {"step": "Ir* → Ir(s)"}]}, {"dose": "H2", "sum": "1/2 H2(g) → H*", "steps": [{"step": "H2(g) → H2*", "times": "1/2", "rev-vdW-DF2": [-0.06, 0.0, 5.8, 5.7, 5.7], "r²SCAN+rVV10": [-0.07, 0.0, 5.8, 5.7, 5.7], "optB88-vdW": [-0.07, 0.0, 5.8, 5.7, 5.7], "RPBE": [0.02, 0.02, 5.8, 5.7, 5.7]}, {"step": "H2* → 2 H*, with no saddle by assumption", "times": "1/2", "note": "Many starts of H2* fell apart as they relaxed on the learned potential PET-MAD, so the simulation lets it split and rejoin with no saddle, beside any path that has one. DFT didn't test that."}]}]}, "competing_reactions": {"fastest_steps_of_each_reactant_and_ligand": {"Ir(C2H4)2(Cp)*": [{"step": "Ir(C2H4)2(Cp)* → Ir(C2H4)2* + (Cp)*", "values": "as above"}, {"step": "Ir(C2H4)2(Cp)* → Ir(C2H4)(Cp)* + C2H4*", "note": "Its top isn't a converged saddle, but is held where a learned potential's was. In DFT further bonds parted beyond its top.", "rev-vdW-DF2": [-0.57, 0.29, 9.5, 10.1, 10.5], "r²SCAN+rVV10": [-0.55, 0.26, 9.8, 10.3, 10.7], "optB88-vdW": [-0.59, 0.33, 9.1, 9.7, 10.2], "RPBE": [-0.68, 0.31, 9.3, 9.9, 10.3], "log10_prefactor": 12.6}, {"step": "Ir(C2H4)2(Cp)* → Ir(cyclo[CCHCHCHCH])(C2H4)2* + H*", "rev-vdW-DF2": [-0.74, 1.1, 0.7, 2.6, 3.9], "r²SCAN+rVV10": [-0.85, 1.07, 1.0, 2.9, 4.2], "optB88-vdW": [-0.63, 1.23, -0.7, 1.4, 3.0], "RPBE": [-0.68, 1.41, -2.7, -0.2, 1.6], "bonds_at_the_saddle": "C–H 1.42 Å", "log10_prefactor": 12.2}, {"step": "Ir(C2H4)2(Cp)* → Ir(C2H4)2Cp(g)", "rev-vdW-DF2": [4.92, 4.92, -34.6, -25.3, -18.8], "r²SCAN+rVV10": [5.62, 5.62, -42.2, -31.5, -24.1], "optB88-vdW": [4.73, 4.73, -32.7, -23.7, -17.5], "RPBE": [2.34, 2.34, -7.2, -2.7, 0.4], "log10_prefactor": 17.9}], "O2*": [{"step": "O2* → 2 O*", "rev-vdW-DF2": [-2.69, 0.01, 13.0, 13.0, 13.0], "r²SCAN+rVV10": [-2.9, 0.04, 12.7, 12.8, 12.8], "optB88-vdW": [-2.71, 0.0, 13.0, 13.1, 13.1], "RPBE": [-2.59, 0.0, 13.0, 13.1, 13.1], "bonds_at_the_saddle": "O–O 1.54 Å", "log10_prefactor": 13.1}, {"step": "O2* → O2(g)", "rev-vdW-DF2": [2.56, 2.56, -10.3, -5.6, -2.4], "r²SCAN+rVV10": [2.52, 2.52, -9.8, -5.3, -2.1], "optB88-vdW": [2.58, 2.58, -10.4, -5.7, -2.5], "RPBE": [1.97, 1.97, -4.0, -0.4, 2.0], "log10_prefactor": 16.9}], "H2*": [{"step": "H2* → H2(g)", "rev-vdW-DF2": [0.06, 0.06, 11.6, 11.6, 11.5], "r²SCAN+rVV10": [0.07, 0.07, 11.5, 11.5, 11.4], "optB88-vdW": [0.07, 0.07, 11.4, 11.4, 11.4], "RPBE": [-0.02, 0.0, 12.4, 12.2, 12.1], "log10_prefactor": 12.1}, {"step": "H2* → 2 H*", "rev-vdW-DF2": [-1.48, 0.1, 10.3, 10.5, 10.6], "r²SCAN+rVV10": [-1.76, 0.04, 11.0, 11.0, 11.1], "optB88-vdW": [-1.35, 0.12, 10.1, 10.3, 10.5], "RPBE": [-1.31, 0.23, 9.0, 9.4, 9.6], "bonds_at_the_saddle": "H–H 0.77 Å", "log10_prefactor": 11.4}], "C2H4*": [{"step": "C2H4* → CH2CH* + H*", "rev-vdW-DF2": [-0.37, 0.27, 10.9, 11.2, 11.5], "r²SCAN+rVV10": [-0.5, 0.19, 11.7, 11.9, 12.0], "optB88-vdW": [-0.31, 0.34, 10.1, 10.6, 10.9], "RPBE": [-0.34, 0.3, 10.6, 11.0, 11.2], "bonds_at_the_saddle": "C–H 1.53 Å", "log10_prefactor": 13.6}, {"step": "C2H4* → 2 CH2*", "rev-vdW-DF2": [-0.19, 1.06, 2.4, 4.3, 5.7], "r²SCAN+rVV10": [-0.26, 1.05, 2.5, 4.4, 5.7], "optB88-vdW": [-0.18, 1.08, 2.1, 4.1, 5.5], "RPBE": [-0.22, 1.05, 2.5, 4.4, 5.7], "bonds_at_the_saddle": "C–C 2.05 Å", "log10_prefactor": 13.6}, {"step": "C2H4* → C2H4(g)", "values": "as above"}], "(Cp)*": [{"step": "(Cp)* → cyclo[CCHCHCHCH]* + H*", "rev-vdW-DF2": [0.11, 1.16, 2.7, 4.6, 6.0], "r²SCAN+rVV10": [-0.1, 1.06, 3.8, 5.5, 6.7], "optB88-vdW": [0.25, 1.3, 1.2, 3.4, 4.9], "RPBE": [0.51, 1.56, -1.6, 1.1, 3.0], "bonds_at_the_saddle": "C–H 1.48 Å", "log10_prefactor": 14.8}, {"step": "(Cp)* + O* → cyclo[CCHCHCHCH]* + OH*", "rev-vdW-DF2": [0.4, 1.74, -3.6, -0.6, 1.5], "r²SCAN+rVV10": [0.22, 1.81, -4.3, -1.2, 1.0], "optB88-vdW": [0.52, 1.84, -4.6, -1.5, 0.8], "RPBE": [0.79, 2.19, -8.3, -4.6, -1.9], "bonds_at_the_saddle": "C–H 1.46 Å, H–O 1.30 Å", "log10_prefactor": 14.7}]}, "the_precursor_alone": {"about": "One dose and purge of the precursor on the clean face at 400 °C, in rev-vdW-DF2's simulation.", "gases_given_off_less_taken_up_per_nm2": {"H2(g)": 5.5, "C2H4(g)": 4.1, "Ir(C2H4)2Cp(g)": -3.4, "CpH(g)": 1.3, "C2H2(g)": 0.0053}, "left_on_each_nm2": {"CHCHC*": 3.8, "CCHCHC*": 0.88, "C2*": 0.64}, "one_of_its_routes": "Ir(C2H4)2Cp(g) → Ir(s) + 5/6 CpH(g) + 1/6 CCHCHC* + 11/6 C2H4(g) + 1/6 CHCHC*", "steps": [{"step": "Ir(C2H4)2Cp(g) → Ir(C2H4)2(Cp)*", "values": "as above"}, {"step": "Ir(C2H4)2(Cp)* → Ir(C2H4)2* + (Cp)*", "values": "as above"}, {"step": "Ir(C2H4)2* → Ir(C2H4)* + C2H4*", "values": "as above"}, {"step": "(Cp)* → cyclo[CCHCHCHCH]* + H*", "times": "1/6", "values": "as above"}, {"step": "cyclo[CCHCHCHCH]* → CHCHCHCHC*", "times": "1/6", "rev-vdW-DF2": [-0.24, 1.07, 1.9, 3.9, 5.2], "r²SCAN+rVV10": [-0.19, 1.06, 2.0, 4.0, 5.3], "optB88-vdW": [-0.29, 1.13, 1.3, 3.3, 4.8], "RPBE": [-0.46, 1.06, 2.0, 4.0, 5.3], "bonds_at_the_saddle": "C–C 2.01 Å", "log10_prefactor": 13.3}, {"step": "CHCHCHCHC* → CCHCHCHC* + H*", "times": "1/6", "rev-vdW-DF2": [-0.28, 0.38, 10.7, 11.3, 11.7], "r²SCAN+rVV10": [-0.33, 0.32, 11.4, 11.9, 12.2], "optB88-vdW": [-0.19, 0.41, 10.4, 11.0, 11.4], "RPBE": [-0.08, 0.38, 10.7, 11.3, 11.7], "bonds_at_the_saddle": "C–H 1.38 Å", "log10_prefactor": 14.6}, {"step": "CCHCHCHC* → CCHCHCC* + H*", "times": "1/6", "rev-vdW-DF2": [-0.01, 0.83, 5.9, 7.2, 8.1], "r²SCAN+rVV10": [-0.2, 0.75, 6.8, 7.9, 8.8], "optB88-vdW": [0.1, 0.96, 4.5, 6.0, 7.1], "RPBE": [-0.12, 0.91, 5.0, 6.5, 7.5], "bonds_at_the_saddle": "C–H 1.61 Å", "log10_prefactor": 14.5}, {"step": "CCHCHCC* → CCHCHC* + C*", "times": "1/6", "rev-vdW-DF2": [-0.04, 1.28, 0.4, 2.7, 4.4], "r²SCAN+rVV10": [-0.12, 1.35, -0.3, 2.1, 3.8], "optB88-vdW": [-0.05, 1.14, 1.9, 4.0, 5.4], "RPBE": [-0.05, 1.12, 2.1, 4.1, 5.5], "bonds_at_the_saddle": "C–C 2.39 Å", "log10_prefactor": 14.0}, {"step": "Ir(C2H4)* → Ir* + C2H4*", "values": "as above"}, {"step": "C2H4* → CH2CH* + H*", "times": "1/6", "values": "as above"}, {"step": "C2H4* → C2H4(g)", "times": "11/6", "values": "as above"}, {"step": "CH2CH* → CH2C* + H*", "times": "1/6", "rev-vdW-DF2": [-0.17, 0.55, 8.1, 9.0, 9.5], "r²SCAN+rVV10": [-0.26, 0.52, 8.4, 9.2, 9.8], "optB88-vdW": [-0.08, 0.65, 7.1, 8.1, 8.8], "RPBE": [-0.07, 0.7, 6.5, 7.6, 8.4], "bonds_at_the_saddle": "C–H 1.36 Å", "log10_prefactor": 13.8}, {"step": "CH2C* → CHC* + H*", "times": "1/6", "rev-vdW-DF2": [-0.62, 0.27, 11.4, 11.6, 11.8], "r²SCAN+rVV10": [-0.75, 0.2, 12.0, 12.2, 12.3], "optB88-vdW": [-0.48, 0.4, 9.9, 10.4, 10.8], "RPBE": [-0.38, 0.5, 8.9, 9.6, 10.1], "bonds_at_the_saddle": "C–H 1.44 Å", "log10_prefactor": 14.0}, {"step": "(Cp)* + H* → CpH*", "times": "5/6", "values": "as above"}, {"step": "CpH* → CpH(g)", "times": "5/6", "values": "as above"}, {"step": "C* + H* → CH*", "times": "1/6", "rev-vdW-DF2": [-0.05, 0.89, 3.9, 5.6, 6.7], "r²SCAN+rVV10": [0.08, 0.97, 3.1, 4.9, 6.1], "optB88-vdW": [-0.09, 0.9, 3.8, 5.5, 6.7], "RPBE": [-0.12, 0.87, 4.1, 5.7, 6.9], "bonds_at_the_saddle": "C–H 1.51 Å", "log10_prefactor": 13.4}, {"step": "CHC* + CH* → CHCHC*", "times": "1/6", "rev-vdW-DF2": [0.16, 1.56, -3.7, -0.8, 1.3], "r²SCAN+rVV10": [0.22, 1.6, -4.1, -1.1, 1.0], "optB88-vdW": [0.1, 1.53, -3.4, -0.5, 1.5], "RPBE": [0.15, 1.6, -4.1, -1.1, 1.0], "bonds_at_the_saddle": "C–C 2.07 Å", "log10_prefactor": 12.9}, {"step": "Ir* → Ir(s)", "values": "as above"}]}, "by_thermodynamics": {"about": "Each reactant's most favourable overall reaction by itself or with the film, whatever its rate, among the calculated solids and this network's gases, by rev-vdW-DF2's free energy at 300 °C.", "Ir(C2H4)2Cp": {"reaction": "Ir(C2H4)2Cp(g) → Ir(s) + 23/4 C(s) + 13/4 CH4(g)", "agreement": "The functionals agree on the sign at 300 °C, where they differ by up to 0.94 eV, or 14% of its mean size."}, "O2": {"reaction": "Ir(s) + O2(g) → IrO2(s)", "agreement": "The functionals agree on the sign at 300 °C, where they differ by up to 1.26 eV, or 86% of its mean size."}, "H2": "none"}, "decomposition_in_the_gas": {"method": "Single points in Gaussian bases in our DFT code, on PBE0-D3(BJ) structures, for the single steps that a search with the learned potential OrbMol-v2 found likeliest. Saddles have transition-state theory's rates, and bonds that break without one a ceiling, from rejoining at every collision. The rates are for 10 Pa of the vapour in 100 Pa of N2, and are forward ones alone, so less is lost where the products rejoin. Surfaces, chains and routes of several steps aren't counted, and can be far faster. Against 5 measured rates of silanes' and aluminium alkyls' eliminations at high pressure, the rates were off by a mean factor of 18.1 in ωB97M-V, 19.8 in PBE0-D3(BJ) and 86.0 in r²SCAN-D4. As free-energy barriers, in ωB97M-V, 8 differences between them of over 0.2 eV (0.68 on average) were 29% off, and 100% had the right sign. So ωB97M-V missed our pass mark (tenfold, with differences under 50% off and 85% right in sign). No transition metal's rate was checked, nor the slowing at low pressure. These rates aren't in the simulation.", "Ir(C2H4)2Cp": {"fastest_at_400_°C": "Ir(C2H4)2Cp → Ir(C2H4)Cp + C2H4", "log10 of a ceiling on the calculated channels' forward rate per second at 200, 300 and 400 °C": {"ωB97M-V": [-3.6, 0.2, 2.9], "PBE0-D3(BJ)": [-4.6, -0.6, 2.2], "r²SCAN-D4": [-4.5, -0.5, 2.4], "ωB97M(2)": [-5.3, -1.1, 1.8], "CCSD(T)": [-4.0, -0.1, 2.7]}}, "O2": {"fastest_at_400_°C": "O2 → 2 O", "log10 of a ceiling on the calculated channels' forward rate per second at 200, 300 and 400 °C": {"ωB97M-V": [-48.3, -38.7, -32.0], "PBE0-D3(BJ)": [-49.1, -39.4, -32.5], "r²SCAN-D4": [-51.4, -41.2, -34.1], "ωB97M(2)": [-47.9, -38.4, -31.7], "CCSD(T)": [-45.8, -36.6, -30.2]}}, "H2": {"fastest_at_400_°C": "H2 → 2 H", "log10 of a ceiling on the calculated channels' forward rate per second at 200, 300 and 400 °C": {"ωB97M-V": [-39.8, -31.6, -25.8], "PBE0-D3(BJ)": [-38.0, -30.1, -24.5], "r²SCAN-D4": [-39.4, -31.3, -25.6], "ωB97M(2)": [-39.8, -31.6, -25.8], "CCSD(T)": [-40.2, -31.9, -26.1]}}}}, "simulated_growth": {"about": "Simulated every 25 °C. Growth is the metal's atoms a nm² in the last cycle, and counts from 0.15. It's unlimited, as in chemical vapour deposition, if it's over 30 or if a dose of the precursor by itself still deposits over a quarter as much after 200 to 1,900 s of it, on the shared steps, which lack any traps or routes that this cycle's add. That deposit may then still be changing, by tenfold or more. What one reactant deposits otherwise is named at about that share, and etching is a net loss of the metal. Such rates assume an endless supply of gas. Self-limited growth needn't be saturated, since the cycle may clear the residues that stop a reactant by itself. A window is where growth is self-limited, the metal's share of the deposit is within 9 at.% of the film's, the precursor doesn't go on depositing with its residues, and no foreign solid is named. One is named only if it's favoured at the end of every dose (in unlimited growth, of the precursor's), among the elements and the incomplete set of compounds, nearly all binary, that were calculated. The face also has to hold over one atom a nm² of each of its foreign elements, even if only in whole ligands, so a solid may be favoured within a window too. Of several, the one that gains most for each of its atoms is named, though another may be more stable. All four functionals put every checked deposition from a halide, a carbonyl or RuO4 too far uphill, by about half of its enthalpy's mean size, so a lack of growth, or etching, may be false even where they agree.", "doubt": "In the model all sites are alike, and each fragment and top has the best place that was found, so on this face every site can act as the step's edge, and the terraces have no paths of their own. As the precursor lands, a ligand already lets go of much of its hold on the metal, so its binding includes that, and its first barriers aren't those of the whole molecule. Whether a search finds such a form is partly chance, and can make similar precursors' binding differ by over 2 eV. The precursor's carbon has no sink in the model's main runs, so any that stays shuts the face, and limits the growth by assumption. A lack of deposition by the precursor alone, or a window's upper end, is therefore no sign that it's stable. In the other limit, if its carbon can also become graphite with no barrier, which may be too easy, the precursor alone first goes on depositing at 400 °C in rev-vdW-DF2. Only bare C atoms and chains become graphite, so any other fragments can jam the face, and delay that by over 100 K. IrO2 or IrO3 leaves as fast as its vapour pressure in the model allows at 325 to 650 °C in rev-vdW-DF2; 500 to 650 °C in r²SCAN+rVV10; 325 to 650 °C in optB88-vdW. That rate is an upper bound, and the pressure can be several powers of ten off, so any etching, onset or end of growth there is unsure. Up to 400 °C the film is etched as IrO3 in only some functionals (400 °C in rev-vdW-DF2; 175 to 400 °C in RPBE), so that may be their error. At 175 °C that gas's vapour pressure is about 1e-12 Pa in rev-vdW-DF2, 1e-19 Pa in r²SCAN+rVV10, 1e-13 Pa in optB88-vdW and 1e4 Pa in RPBE.", "rev-vdW-DF2": {"outcomes": {"50 to 75 °C": "self-limited growth", "100 °C": "no growth of Ir, with solid C favoured", "125 to 175 °C": "no growth of Ir", "200 to 375 °C": "self-limited growth", "400 to 650 °C": "etching"}, "°C": [100, 150, 200, 250, 300, 350, 400], "Ir in a cycle": [0, 0, 8.8, 10, 8.6, 5.6, -3.3], "Ir from the precursor alone, with no sink for its carbon": [0, 0, 0, 0, 0, 0, 0], "Ir from the precursor alone, if its residues can form solids, and its carbon graphite, with no barrier": [0, 0.0063, 0.024, 0, 0, 0, 7.9], "earlier_cycles_that_did_grow_where_the_last_doesn't,_if_ten_or_more": {"100 °C": 36, "175 °C": 12}, "C left in broken ligands by its first dose": [12, 16, 15, 16, 16, 16, 16]}, "r²SCAN+rVV10": {"outcomes": {"50 °C": "self-limited growth, with solid C favoured", "75 °C": "self-limited growth", "100 to 125 °C": "no growth of Ir, with solid C favoured", "150 to 225 °C": "no growth of Ir", "250 to 550 °C": "self-limited growth", "575 to 650 °C": "etching"}, "°C": [100, 150, 200, 250, 300, 350, 400], "Ir in a cycle": [0.035, 0, 0, 11, 8.0, 4.7, 2.9], "Ir from the precursor alone, with no sink for its carbon": [0, 0, 0, 0, 0, 0, 0], "Ir from the precursor alone, if its residues can form solids, and its carbon graphite, with no barrier": [0, 0, 0.016, 0, 0, 0, 7.0], "still_changing_in_the_last_cycle": "75 to 100 °C", "earlier_cycles_that_did_grow_where_the_last_doesn't,_if_ten_or_more": {"100 °C": 77}, "C left in broken ligands by its first dose": [12, 16, 16, 16, 17, 17, 17]}, "optB88-vdW": {"outcomes": {"50 to 100 °C": "self-limited growth, with solid IrO2 favoured", "125 °C": "self-limited growth, with solid C favoured", "150 to 400 °C": "self-limited growth", "425 to 650 °C": "etching"}, "°C": [100, 150, 200, 250, 300, 350, 400], "Ir in a cycle": [1.6, 0.3, 7.3, 13, 12, 9.6, 3.8], "Ir from the precursor alone, with no sink for its carbon": [0.007, 0.011, 0, 0, 0, 0, 0], "Ir from the precursor alone, if its residues can form solids, and its carbon graphite, with no barrier": [0.01, 0, 0.011, 0.014, 0, 0, 14], "still_changing_in_the_last_cycle": "75 and 125 to 150 °C", "C left in broken ligands by its first dose": [9.2, 14, 15, 16, 16, 16, 16]}, "RPBE": {"outcomes": {"50 to 150 °C": "self-limited growth", "175 to 650 °C": "etching"}, "°C": [100, 150, 200, 250, 300, 350, 400], "Ir in a cycle": [3.2, 1.4, -6.8, -420, -4600, -12000, -23000], "Ir from the precursor alone, with no sink for its carbon": [0, 0.025, 0, 0, 0, 0, 0], "Ir from the precursor alone, if its residues can form solids, and its carbon graphite, with no barrier": [0, 0.025, 0.01, 0.015, 0, 19, 16], "still_changing_in_the_last_cycle": "150 °C", "C left in broken ligands by its first dose": [2.1, 4.4, 7.9, 14, 14, 14, 14]}, "rev-vdW-DF2, if every adsorbate crowds every other": {"50 °C": "no growth of Ir, with solid C favoured", "75 to 100 °C": "self-limited growth, with solid C favoured", "125 °C": "no growth of Ir", "150 to 200 °C": "no growth of Ir, with solid C favoured", "225 to 250 °C": "self-limited growth", "275 °C": "self-limited growth, with solid C favoured", "300 to 375 °C": "self-limited growth", "400 to 650 °C": "etching"}}, "one_simulated_cycle": {"about": "Cycle 3 of rev-vdW-DF2's simulation at 275 °C, on each nm². Only the largest amounts are given.", "doses": [{"dose": "Ir(C2H4)2Cp", "gases_given_off_less_taken_up": {"C2H4(g)": 16, "Ir(C2H4)2Cp(g)": -9.3, "CpH(g)": 7.2, "H2(g)": 2.6}, "left_after_its_purge": {"CHCHC*": 3.4, "CCHCHC*": 1.5, "C2*": 0.11}}, {"dose": "O2", "gases_given_off_less_taken_up": {"O2(g)": -25, "CO2(g)": 16, "H2O(g)": 4.9, "CO(g)": 0.16, "H2(g)": 0.022}, "left_after_its_purge": {"IrO3*": 3.0, "O*": 1.4, "IrO2*": 0.67}}, {"dose": "H2", "gases_given_off_less_taken_up": {"H2(g)": -12, "H2O(g)": 12}, "left_after_its_purge": {"H*": 0.15}}]}, "simulated_window_up_to_400_°C": {"rev-vdW-DF2": "50 to 75 and 200 to 375 °C", "r²SCAN+rVV10": "75 and 250 to 400 °C", "optB88-vdW": "150 to 400 °C", "RPBE": "50 to 150 °C", "agreement": "All have one, but no temperature is in all of them.", "rev-vdW-DF2, if every adsorbate crowds every other": "225 to 250 and 300 to 375 °C", "what the precursor's own deposition leaves of each window if its carbon can also become graphite with no barrier": {"rev-vdW-DF2": "50 to 75 and 200 to 375 °C", "r²SCAN+rVV10": "75 and 250 to 375 °C", "optB88-vdW": "150 to 375 °C", "RPBE": "50 to 150 °C"}, "caveat": "Within rev-vdW-DF2's window, a long dose of the precursor by itself favours solid C. It might go on decomposing on that solid, which the model can't show, so a real window may end far lower.", "solids_within_a_cycle": "At 275 °C rev-vdW-DF2 favours solid C after Ir(C2H4)2Cp, by 1.11 eV an atom; and IrO2 after O2, by 0.44 eV an atom. The model keeps such atoms on top, for another dose to remove, so a real film may be less pure, or that solid.", "self-limited growth, without the window's other conditions": {"rev-vdW-DF2": "50 to 75 and 200 to 375 °C", "r²SCAN+rVV10": "50 to 75 and 250 to 400 °C", "optB88-vdW": "50 to 400 °C", "RPBE": "50 to 150 °C"}}}